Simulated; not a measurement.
{"fragment": "Al(C2H5)Cl", "formula": "AlC2H5Cl", "face": "θ-CuAl₂(101)", "about": "Part of a network of reactions for the thermal atomic layer deposition of CuAl2 on itself. The slab was cut from the crystal at rev-vdW-DF2's lattice (a = 6.044, c = 4.870 Å), and is 6.3 Å thick, with its lowest 42% of atoms held and Al and Cu outermost. In rev-vdW-DF2 its surface energy is 20% above that of the lowest face that was tried, (001), at chemical potentials midway between those of the film's equilibria with its two neighbouring solids. In rev-vdW-DF2's tests of this slab with Cl, CO and an adatom, a finer k-mesh than the energies' moved an energy of adsorption by up to 0.03 eV (2.5%), a wider cell (where the site was the same) by 0.01 eV (1.1%), and more held layers by 0.11 eV (10.4%), where the percentages are of those energies' mean size. By rev-vdW-DF2's static energies this ending would take up more Al even at the film's Al-poor limit, so a lone fragment here binds to a face that would probably be partly covered. The film is taken to be this form of the crystal, though it may grow in another, or be amorphous.", "method": "Plane-wave PAW DFT. rev-vdW-DF2 made the structures and vibrations, from starts that learned potentials proposed, and r²SCAN+rVV10, optB88-vdW and RPBE are single points on those structures. optB88-vdW is close kin to rev-vdW-DF2, so their agreement shows little, and RPBE has no dispersion, so it binds large fragments too weakly. A star marks what is adsorbed. Each fragment is alone in its cell on a clean face, where a film that grows is crowded and rough. Energies are electronic, with no zero-point energy unless they say so. The slab is Al48Cu24, with its lowest 30 atoms held, in a cell of 1.41 nm² by 25 Å, with a dipole correction. Its k-mesh is 2×2 shifted for structures and 3×3 shifted for energies, which are extrapolated from a Gaussian smearing of 0.2 eV. Each energy had a search for lower electronic states. rev-vdW-DF2's also tested for a magnet, and the other methods have spin only where it found one. Free molecules and solids were relaxed in rev-vdW-DF2 too, in cells and meshes of their own, and each method has one cutoff for them and the slab. Atoms count as bonded within 1.22 times the sum of their covalent radii plus 0.1 Å, and hollows of different stacking aren't told apart. Wavenumbers are with the slab held still, so by the reduced mass the stretch of a bond to one of its atoms is too low, by up to about half where that atom is much the lighter.", "search": "The learned potential PET-MAD relaxed 112 starts, which were made by docking it at random sites. It then tried 64 changes to the lowest. Another learned potential relaxed 144 more starts. DFT relaxed 5 of the proposed structures.", "known_errors": ["Against 9 binding energies of H, O and small molecules on Ru, Rh and Ir, derived from measurements, the mean absolute error was 0.33 eV (29% of the mean size) in rev-vdW-DF2, 0.49 (43%) in r²SCAN+rVV10, 0.33 (29%) in optB88-vdW and 0.29 (25%) in RPBE. In rev-vdW-DF2, all of them were too strong. RPBE's error is mostly that of NH₃ and two alkanes, which it binds too weakly or not at all. In rev-vdW-DF2, 7 differences between them of over 0.2 eV (0.61 on average) were 25% off, and 100% had the right sign. So rev-vdW-DF2 missed our pass mark (0.2 eV and 25%, with differences under 50% off and 85% right in sign). Trends between faces are barely tested. No measured case had a halogen, a precursor or a large ligand, or was on Mo or a compound.", "In all 26 whole reactions that were checked against tabulated enthalpies (of metal halides, carbonyls and RuO₄), all four methods put the way from the gaseous precursor to the film too far uphill, by a mean 1.6 to 1.9 eV a molecule (47% to 57% of the mean size). Their spread doesn't show this error, and how it's shared among the steps is unknown.", "A random 75 early fragments were searched again, about three times as hard and from another seed. In rev-vdW-DF2 that found a state over 0.1 eV lower (3% of a mean formation energy) in 6 of them, by at most 0.8 eV. The larger ones among them had had about 50 to 65 starts on PET-MAD, where later ones have 112."], "first_starts_that_became_something_else_on_PET-MAD": {"AlCl* + C2H5*": 6, "Al(C2H5)* + Cl*": 6}, "formation_energy_eV": {"reaction": "Al(solid) + 2 CH4(g) + HCl(g) → Al(C2H5)Cl* + 2 H2(g)", "rev-vdW-DF2": -0.65, "r²SCAN+rVV10": -0.63, "optB88-vdW": -0.85, "RPBE": 0.17, "range": "1.02 eV, 177% of their mean size (0.22 eV without RPBE)", "signs": "differ, but only by RPBE's"}, "in_rev-vdW-DF2": {"bonded": "Al to 1 Al and 1 Cu; Cl to 1 Al", "bonds_to_the_slab_Å": {"Al1–Cu(s)": [2.37], "Al1–Al(s)": [2.79], "Cl9–Al(s)": [2.62]}, "own_bonds_Å": {"Al1–C2": 1.97, "C2–H3": 1.1, "C2–H4": 1.1, "C2–C5": 1.53, "C5–H6": 1.1, "C5–H7": 1.1, "C5–H8": 1.1, "Al1–Cl9": 2.26}, "bader_charge_e": 0.14, "bader_charges_e": {"Al1": 1.71, "C2": -0.67, "H3": -0.0, "H4": -0.0, "C5": 0.03, "H6": -0.02, "H7": -0.02, "H8": -0.01, "Cl9": -0.87}, "work_function_eV": {"clean": 4.6, "with_it": 4.49}, "d_band_centre_of_the_bonded_atoms_when_clean_eV": -3.3, "largest_move_of_a_slab_atom_Å": 0.24, "wavenumbers_cm-1": "32 45 59 78 82 117 122 211 214 249 362 573 595 891 927 985 1157 1207 1363 1388 1439 1451 2916 2918 2951 2976 2978", "poses_and_their_eV_above_it_on_the_structures_mesh": [["Al to 1 Al and 1 Cu; Cl to 1 Al", 0.0], ["Al to 1 Al and 1 Cu; Cl to 1 Al", 0.03]], "structure_Å": "Al1 0.00 0.00 1.82; C2 0.94 0.22 3.54; H3 0.26 0.77 4.22; H4 1.08 -0.78 3.99; C5 2.28 0.95 3.41; H6 2.99 0.40 2.77; H7 2.17 1.96 2.97; H8 2.77 1.09 4.39; Cl9 -1.96 -1.04 2.21; Cu(s) 0.96 -0.08 -0.35; Al(s) -0.47 2.01 -0.05; Al(s) -3.29 -1.67 0.04"}, "run_times": ["a search for a fragment's poses with the learned potential PET-MAD (81 atoms): 542 s on 16 vCPUs (AMD EPYC).", "relaxations with a learned potential, and not DFT (81 atoms): 25 s on one shared H100.", "rev-vdW-DF2 relaxation of a slab, 6 runs (72 to 81 atoms): 53 to 427 s each on 16 vCPUs (AMD EPYC, Intel Xeon).", "rev-vdW-DF2 single point on a slab, with a search for lower electronic states, 3 runs (72 to 81 atoms): 18 to 295 s each on 16 vCPUs (AMD EPYC, Intel Xeon).", "r²SCAN+rVV10 single point on a slab, with a search for lower electronic states, 2 runs (72 to 81 atoms): 242 to 322 s each on 16 vCPUs (AMD EPYC, Intel Xeon).", "optB88-vdW single point on a slab, with a search for lower electronic states, 2 runs (72 to 81 atoms): 32 to 178 s each on 16 vCPUs (Intel Xeon).", "RPBE single point on a slab, with a search for lower electronic states, 2 runs (72 to 81 atoms): 27 to 33 s each on 16 vCPUs (AMD EPYC).", "rev-vdW-DF2 force constants of an adsorbate by finite differences in the DFT code, 2 runs (81 atoms): 537 to 908 s each on 16 vCPUs (Intel Xeon)."]}